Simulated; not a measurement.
{"formula": "LiAgAl", "space_group": "P3m1", "property": "relaxed structure and formation energy", "method": {"name": "r²SCAN", "program": "dft", "known_error": "On alloys and other crystals with few anions or none in our tests, it missed measured formation enthalpies by 0.05 eV per atom and volumes by 1.5% on average. Its competing phases and elements may have used any of our builds. Put on one zero, their energies agreed within 0.13 meV per atom in nine of ten, but about one magnetic run in fifty ended in another state."}, "notes": ["A learned potential took the relaxation's first steps, and DFT finished it. No distortion of lower symmetry was looked for, except any that an order of spins or orbitals brings, so the crystal may be unstable against one.", "The hull is built from a list of measured and predicted phases of these elements, in the same method. Most of those were relaxed by a learned potential and then loosely by DFT, which in a few left the potential's cell as it was.", "In our tests the cohesive energies of 22 transition metals missed by 0.4 eV per atom on average, and a compound carries its elements' errors in proportion.", "The states at the Fermi level are averaged over about 0.1 eV.", "A label such as Li1 counts that element's sites, in the structure's order.", "The formation energy is relative to bcc Li, fcc Ag and fcc Al."], "caution": "Some of these results are doubtful; see the notes after them.", "structure": {"cell": {"a": 4.416, "c": 5.488}, "sites": [["Li", "1a", 0, 0, 0], ["Li", "1b", "1/3", "2/3", 0.1478], ["Ag", "1a", 0, 0, 0.4928], ["Ag", "1c", "2/3", "1/3", 0.8494], ["Al", "1b", "1/3", "2/3", 0.6481], ["Al", "1c", "2/3", "1/3", 0.3412]], "relaxed_in": "r²SCAN", "before_relaxation": {"source": "a calculated one from the Alexandria database", "space_group": "P3m1", "cell": {"a": 4.448, "c": 5.535}, "sites": [["Li", "1a", 0, 0, 0], ["Li", "1b", "1/3", "2/3", 0.1531], ["Ag", "1a", 0, 0, 0.4907], ["Ag", "1c", "2/3", "1/3", 0.8531], ["Al", "1b", "1/3", "2/3", 0.6542], ["Al", "1c", "2/3", "1/3", 0.3422]]}}, "values": {"formation_energy_eV_per_atom": -0.216, "energy_above_hull_meV_per_atom": 7, "cohesive_energy_eV_per_atom": 2.9, "band_gap_eV": 0.0, "states_at_fermi_level_per_eV_per_atom": 0.21, "unenhanced_sommerfeld_coefficient_mJ_per_K2_per_mol_of_atoms": 0.5, "density_g_per_cm3": 5.08, "volume_Å3_per_atom": 15.45, "magnetic_order": "none", "dimensions_of_bonding": 3, "is_polar": true, "nearest_neighbours_Å": {"Ag–Al": 2.68, "Li–Ag": 2.68, "Li–Li": 2.68}, "neighbours": {"Li1": "3 Li at 2.68 Å, 5 Ag (3 at 2.68, 1 at 2.70 and 1 at 2.78 Å) and 6 Al (3 at 3.16 and 3 at 3.20 Å)", "Li2": "3 Li at 2.68 Å, 5 Al (1 at 2.74, 1 at 2.75 and 3 at 2.76 Å) and 6 Ag (3 at 3.03 and 3 at 3.18 Å)", "Ag1": "6 Al (3 at 2.68 and 3 at 2.69 Å), 5 Li (1 at 2.70, 1 at 2.78 and 3 at 3.18 Å) and 3 Ag at 3.21 Å", "Ag2": "6 Li (3 at 2.68 and 3 at 3.03 Å), 5 Al (1 at 2.70, 3 at 2.78 and 1 at 2.79 Å) and 3 Ag at 3.21 Å", "Al1": "6 Ag (3 at 2.69 and 3 at 2.78 Å), 5 Li (1 at 2.74, 1 at 2.75 and 3 at 3.20 Å) and 3 Al at 3.06 Å", "Al2": "5 Ag (3 at 2.68, 1 at 2.70 and 1 at 2.79 Å), 6 Li (3 at 2.76 and 3 at 3.16 Å) and 3 Al at 3.06 Å"}, "lowest_mixture_of_other_formulas": [{"formula": "Li2AgAl2", "space_group": "R-3m", "share_of_atoms": 0.556, "formation_energy_eV_per_atom": -0.227, "structure_is_from": "Alexandria"}, {"formula": "LiAg2Al", "space_group": "Fm-3m", "share_of_atoms": 0.444, "formation_energy_eV_per_atom": -0.219, "structure_is_from": "the Materials Project"}], "energy_above_that_mixture_meV_per_atom": 7}, "notes_on_the_results": {"notes": ["Another structure of this formula, one built by analogy with a form of LiCuAl, in space group P-3m1, lies 1 meV per atom below the crystal, which counts as a tie, and has nearly the same volume.", "The relaxed crystal is itself among the listed phases, one from Alexandria.", "No lower state came from starting with parallel spins."]}, "run_times": {"relaxation_and_ground_state": ["The learned potential PET-MAD, first guess at the structure, which DFT may not use (6 atoms): 11 s on 4 vCPUs (AMD EPYC).", "r²SCAN single point, 5 runs (6 atoms): from 5 s (448 k-points, light settings) to 11 s (448 k-points, spin-polarised, light settings) on 4 vCPUs (Intel Xeon), summing to 43 s.", "r²SCAN relaxation (6 atoms, 525 k-points, 5 steps): 13 s on 4 vCPUs (Intel Xeon).", "r²SCAN relaxation (6 atoms, 972 k-points, 5 steps): 6 s on 16 vCPUs (Intel Xeon).", "r²SCAN single point with band energies (6 atoms, 525 k-points, bands at 231 k-points): 20 s on 4 vCPUs (Intel Xeon).", "Together these used 7.4 vCPU-minutes."]}}